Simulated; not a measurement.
{"formula": "LaAgZn", "space_group": "C2/m", "property": "plasma frequency and Fermi velocity", "method": {"name": "r²SCAN", "program": "The DFT code and BoltzTraP2 26.3.1", "known_error": "In our tests on 28 metals, its plasma frequencies missed the measured ones by 13% in the median and were mostly too high, most of all in the magnets Fe and FeSn, at 1.7 and 2.6 times the measured."}, "notes": ["BoltzTraP2 interpolated the bands from 2905 irreducible k-points. The sums over the Fermi surface are at 300 K, without spin–orbit coupling. The plasma frequency is Drude's, unscreened. All electrons are taken to have one mean free path λ, which isn't calculated. Correlations that make electrons heavier are left out."], "caution": "The crystal's structure or ground state is in some doubt; see the notes after the results.", "structure": {"cell": {"a": 10.741, "b": 4.741, "c": 7.376, "beta": 131.88}, "sites": [["La", "4i", 0.0326, 0, 0.2863], ["Ag", "4i", 0.3262, 0, 0.28], ["Zn", "4i", 0.3391, 0, 0.8849]], "relaxed_in": "r²SCAN", "starting_structure": "a calculated one from the Alexandria database"}, "values": {"plasma_frequency_eV": 3.63, "rms_fermi_velocity_1e5_m_per_s": 4.09, "resistivity_times_mean_free_path_1e-16_ohm_m2": 17.6, "lowest_plasma_frequency_eV": 3.04, "highest_plasma_frequency_eV": 3.99, "resistivity_times_mean_free_path_along_best_axis_1e-16_ohm_m2": 16.2, "resistivity_times_mean_free_path_along_worst_axis_1e-16_ohm_m2": 20.6}, "ground_state": {"method": "r²SCAN", "program": "dft", "energy_above_hull_meV_per_atom": 11, "magnetic_order": "none"}, "notes_on_the_results": {"notes": ["The plasma frequency is 3.99 eV along b, 3.78 at 5° from the normal to the bc plane and 3.04 at 5° from c, with a root mean square of 3.63. On their own k-mesh, these sums have 0.70 states per eV and atom at the Fermi level.", "The resistivity times λ is 16.2 × 10⁻¹⁶ Ω m² at 3° from the normal to the bc plane, 16.6 along b and 20.6 at 3° from c, with a harmonic mean of 17.6.", "The remaining notes are on the crystal's structure and ground state.", "The crystal lies 11 meV per atom above another structure of this formula, one built by analogy with a form of CeAgGa, in space group Imm2."]}, "run_times": {"this_property": ["r²SCAN single point with band energies, 8 runs (6 atoms, 360 k-points): from 8 s (bands at 384 k-points) to 38 s (bands at 1,453 k-points) on 16 vCPUs, summing to 3.0 min.", "BoltzTraP2, band interpolation and Boltzmann transport, 4 runs (6 atoms, 6 bands): from 5 s (157 irreducible k-points) to 48 s (2,905 irreducible k-points) on 4 vCPUs (AMD EPYC), summing to 67 s.", "Together these used 53 vCPU-minutes."]}}